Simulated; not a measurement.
{"formula": "Sb", "space_group": "I4_1/amd", "property": "orbital make-up of the electronic states", "method": {"name": "r²SCAN+rVV10, with Löwdin's projections of the states", "program": "our DFT code", "known_error": "In our tests on 61 crystals, our DFT code and VASP agreed within 0.05 eV on a centre and 1 point on a share nine times in ten, but another choice of orbitals often changes a share by 10 to 60% of itself, and typically moves a centre by 0.1 eV, or by 0.3 for an early metal's d and 0.7 for a metal's p."}, "notes": ["Our DFT code projects the states on free atoms' orbitals, made orthogonal by Löwdin's method, and our own script averages over energy, so counts and shares are approximate.", "A shell's centre is the mean energy of the middle 80% of its filled states, over all its element's atoms, and its marks are the means around their 10% and 90% points. Its count includes its share of the bonds, so a formally empty shell has one too.", "Energies are from the Fermi level, and states are counted down to −17 eV. A shell may have gaps between its marks, so its centre is a mean and needn't be a level. Weight in a distant band can pull a mark far out, and the centre too.", "Densities of states are of both spins, and are converged to about 5%, except beside narrow peaks and in dips. Those at the Fermi level are averaged over about 0.1 eV, so beside a steep edge they take in its tail.", "The rest of the states lies in shells that aren't named, such as most elements' outer s, or in no orbital, as between the atoms.", "These states are calculated without spin–orbit coupling, which would split Sb 5p."], "caution": "The crystal's structure or ground state is in some doubt; see the notes after the results.", "values": {"filled_shells": {"Sb 5s": {"electrons_per_atom": 1.8, "centre_eV": -9.17, "lower_mark_eV": -11.9, "upper_mark_eV": -3.6}, "Sb 5p": {"electrons_per_atom": 3.1, "centre_eV": -3.31, "lower_mark_eV": -8.3, "upper_mark_eV": -0.7}}, "states_at_the_fermi_level_per_eV_per_atom": 0.51, "mean_states_per_eV_per_atom_in_ranges_from_the_fermi_level": {"−1.5 to 0 eV": 0.51, "−0.3 to 0 eV": 0.51, "0 to 0.3 eV": 0.53, "0 to 1.5 eV": 0.47}, "shares_at_the_fermi_level_percent": {"Sb 5p": 85, "Sb 5s": 12, "the rest": 3}, "states_at_the_fermi_level_per_eV_per_atom_of_its_element": {"Sb 5s": 0.061, "Sb 5p": 0.43}}, "structure": {"origin_choice": 2, "cell": {"a": 6.025, "c": 3.158}, "sites": [["Sb", "4a", 0, 0.75, 0.125]], "relaxed_in": "r²SCAN+rVV10", "starting_structure": "a calculated one from the Alexandria database"}, "ground_state": {"method": "r²SCAN+rVV10", "program": "our DFT code", "energy_above_hull_meV_per_atom": 159, "magnetic_order": "none"}, "notes_on_the_results": {"notes": ["Within 1.5 eV of the Fermi level the density of states, per eV and atom and averaged over about 0.1 eV, is highest (0.56) at +0.30 eV. Within 1.5 eV of the Fermi level it is lowest (0.40) at +0.95 eV.", "The remaining notes are on the crystal's structure and ground state.", "Another structure of this formula, a measured one (COD 9009655) in space group R-3m, whose strongest bonds, judged by their lengths, form layers, lies 159 meV per atom below the crystal."]}, "run_times": {"this_property": ["Our DFT code, r²SCAN+rVV10 single point with density of states (2 atoms, 13×13×13 k-mesh, 23×23×23 k-mesh for the density of states): 40 s on 4 vCPUs (Intel Xeon)."]}}